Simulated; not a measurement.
{"formula": "C6H14CuO8", "space_group": "P2_1/c", "property": "electric field gradients and quadrupole couplings", "method": {"name": "r²SCAN+rVV10", "program": "dft", "known_error": "In our tests on 74 crystals, none a known magnet or with a U, 83 quadrupole couplings lay typically 10% from the measured ones, but small ones can be far off, and in four salts with nearly degenerate d orbitals Fe's Mössbauer splittings were mostly 1.6 to 3 times too large."}, "notes": ["The gradients are for atoms at rest. Vzz is the tensor's principal value of largest size. A coupling is the size of eQVzz/h, for the isotope's tabulated quadrupole moment Q (Stone, IAEA, INDC(NDS)-0833, 2021). A site's number counts its element's sites in the structure's order.", "The gradients are those of the magnetic state, whose order, uneven filling of the orbitals or slight distortion can give a site a gradient or an asymmetry that the structure's symmetry forbids. Where it makes a site's atoms differ, the largest is given. An NQR line leaves out the hyperfine field of that order, which would split it.", "Our tests had no ²H. Where water or a CH₃, NH₃ or NH₄ group turns, a measured coupling is an average, and can be far smaller.", "The remaining notes are on the crystal's structure and ground state.", "r²SCAN binds monovalent Cu in oxides too weakly against divalent Cu and the metal, by about 0.1 eV for each Cu atom in our test against measurement. So it makes Cu₂O unstable against CuO and Cu, though the real one is stable.", "Without a U, the gap in r²SCAN+rVV10 of a compound with moments on an open d shell can be several times too narrow.", "r²SCAN+rVV10 can choose the wrong magnetic order, or give one to a crystal that really has none."], "caution": "Some of these results are doubtful; see the notes after them.", "values": {"sites": {"Cu": {"Vzz_1e21_V_per_m2": -19.5, "asymmetry": 0.26, "Vzz_axis": "at 89° to its shortest bond (to O)", "isotope": "63Cu", "quadrupole_coupling_size_MHz": 104, "highest_NQR_line_MHz": 52.6}, "H1": {"Vzz_1e21_V_per_m2": 2.63, "asymmetry": 0.08, "isotope": "2H", "quadrupole_coupling_size_MHz": 0.182, "highest_NQR_line_MHz": 0.14}, "H2": {"Vzz_1e21_V_per_m2": 2.56, "asymmetry": 0.07, "isotope": "2H", "quadrupole_coupling_size_MHz": 0.177, "highest_NQR_line_MHz": 0.136}, "H3": {"Vzz_1e21_V_per_m2": 2.67, "asymmetry": 0.09, "isotope": "2H", "quadrupole_coupling_size_MHz": 0.184, "highest_NQR_line_MHz": 0.142}, "H4": {"Vzz_1e21_V_per_m2": 2.6, "asymmetry": 0.08, "isotope": "2H", "quadrupole_coupling_size_MHz": 0.18, "highest_NQR_line_MHz": 0.138}, "H5": {"Vzz_1e21_V_per_m2": 3.14, "asymmetry": 0.13, "isotope": "2H", "quadrupole_coupling_size_MHz": 0.217, "highest_NQR_line_MHz": 0.17}, "H6": {"Vzz_1e21_V_per_m2": 3.14, "asymmetry": 0.11, "isotope": "2H", "quadrupole_coupling_size_MHz": 0.217, "highest_NQR_line_MHz": 0.169}, "H7": {"Vzz_1e21_V_per_m2": 2.72, "asymmetry": 0.08, "isotope": "2H", "quadrupole_coupling_size_MHz": 0.188, "highest_NQR_line_MHz": 0.145}, "C1": {"Vzz_1e21_V_per_m2": 4.53, "asymmetry": 0.09}, "C2": {"Vzz_1e21_V_per_m2": 3.76, "asymmetry": 0.22}, "C3": {"Vzz_1e21_V_per_m2": 3.91, "asymmetry": 0.39}, "O1": {"Vzz_1e21_V_per_m2": -19.7, "asymmetry": 0.82, "isotope": "17O", "quadrupole_coupling_size_MHz": 12.2, "highest_NQR_line_MHz": 3.33}, "O2": {"Vzz_1e21_V_per_m2": -13.5, "asymmetry": 0.63, "isotope": "17O", "quadrupole_coupling_size_MHz": 8.34, "highest_NQR_line_MHz": 2.34}, "O3": {"Vzz_1e21_V_per_m2": 9.68, "asymmetry": 0.93, "isotope": "17O", "quadrupole_coupling_size_MHz": 5.99, "highest_NQR_line_MHz": 1.6}, "O4": {"Vzz_1e21_V_per_m2": -11.0, "asymmetry": 0.73, "isotope": "17O", "quadrupole_coupling_size_MHz": 6.84, "highest_NQR_line_MHz": 1.89}}}, "structure": {"cell": {"a": 6.817, "b": 9.534, "c": 9.388, "beta": 130.49}, "sites": [["Cu", "2a", 0, 0, 0], ["H", "4e", 0.0642, 0.1019, 0.4329], ["H", "4e", 0.1357, 0.2103, 0.728], ["H", "4e", 0.2549, 0.5549, 0.0331], ["H", "4e", 0.301, 0.0505, 0.7777], ["H", "4e", 0.2861, 0.7176, 0.699], ["H", "4e", 0.3006, 0.6945, 0.5351], ["H", "4e", 0.3342, 0.0779, 0.4449], ["C", "4e", 0.1764, 0.0252, 0.4249], ["C", "4e", 0.1943, 0.1118, 0.8066], ["C", "4e", 0.3743, 0.1446, 0.0141], ["O", "4e", 0.0211, 0.5366, 0.7439], ["O", "4e", 0.1943, 0.6814, 0.5712], ["O", "4e", 0.314, 0.1084, 0.111], ["O", "4e", 0.4198, 0.7078, 0.4182]], "relaxed_in": "r²SCAN+rVV10", "starting_structure": "a measured one from the Crystallography Open Database"}, "ground_state": {"method": "r²SCAN+rVV10", "program": "dft", "energy_above_hull_meV_per_atom": 179, "magnetic_order": "ferromagnetic", "kind_of_order_is_decided_in_this_method": false}, "notes_on_the_results": {"notes": ["By Löwdin's projections, Cu's d orbitals hold 9.25 electrons, and dxy + dx²−y² − (dxz + dyz)/2 − dz² is −0.67, with z along the axis of Vzz. These counts move charge from anions to cations, so they compare only between sites with like neighbours, and to about 0.03 electron. A positive imbalance makes Vzz more positive, but uneven p orbitals, which aren't counted, often outweigh it.", "Where the asymmetry is near 1, Vzz's sign and axis say little.", "The remaining notes are on the crystal's structure and ground state.", "Its volume ends 8% smaller than in the measured structure from which it began. The calculation leaves out thermal and zero-point expansion.", "The magnetic order is undecided, since the lowest states are too close to rank with confidence.", "The gap depends on the order: in r²SCAN+rVV10 and on the same k-points, another state, with opposed spins and no net moment, has a gap that is 0.12 eV wider."]}, "run_times": {"this_property": ["r²SCAN+rVV10 single point with electric field gradients (58 atoms, 96 k-points, spin-polarised): 78 s on 16 vCPUs (Intel Xeon).", "r²SCAN+rVV10 single point (58 atoms, 96 k-points, spin-polarised): 93 s on 16 vCPUs (Intel Xeon).", "Together these used 46 vCPU-minutes."]}}